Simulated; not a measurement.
{"formula": "SrRh2SnAs", "space_group": "P4/nmm", "property": "electric field gradients and quadrupole couplings", "method": {"name": "r²SCAN", "program": "dft", "known_error": "In our tests on 74 crystals, 83 quadrupole couplings of various elements lay typically 10% from the measured ones, and within 25% four times in five, though small ones can be far off."}, "notes": ["The gradients are for atoms at rest. Vzz is the tensor's principal value of largest size. A coupling is the size of eQVzz/h, for the isotope's tabulated quadrupole moment Q (Stone, IAEA, INDC(NDS)-0833, 2021). A site's number counts its element's sites in the structure's order.", "Spin–orbit coupling is left out, which can move the gradients at and beside Sn. In our tests it moved some heavy elements' by next to nothing, and Bi's in Bi₂Se₃ by over half."], "caution": "Some of these results are doubtful; see the notes after them.", "values": {"sites": {"Sr": {"Vzz_1e21_V_per_m2": 2.08, "asymmetry": 0.0, "isotope": "87Sr", "quadrupole_coupling_size_MHz": 15.3, "highest_NQR_line_MHz": 2.55}, "Rh1": {"Vzz_1e21_V_per_m2": -1.22, "asymmetry": 0.0}, "Rh2": {"Vzz_1e21_V_per_m2": -2.95, "asymmetry": 0.0}, "Sn": {"Vzz_1e21_V_per_m2": -12.7, "asymmetry": 0.0}, "As": {"Vzz_1e21_V_per_m2": -5.07, "asymmetry": 0.0, "Vzz_axis": "along c (towards a neighbouring Rh)", "isotope": "75As", "quadrupole_coupling_size_MHz": 38.1, "highest_NQR_line_MHz": 19.1}}}, "structure": {"origin_choice": 2, "cell": {"a": 4.32, "c": 10.751}, "sites": [["Sr", "2c", 0.25, 0.25, 0.2376], ["Rh", "2a", 0.75, 0.25, 0], ["Rh", "2c", 0.25, 0.25, 0.6487], ["Sn", "2b", 0.75, 0.25, 0.5], ["As", "2c", 0.25, 0.25, 0.877]], "relaxed_in": "r²SCAN", "starting_structure": "a calculated one from the Open Quantum Materials Database"}, "ground_state": {"method": "r²SCAN", "program": "dft", "energy_above_hull_meV_per_atom": 23, "magnetic_order": "none"}, "notes_on_the_results": {"notes": ["By Löwdin's projections, As's p orbital along the axis of Vzz holds 1.20 electrons, and the two across it 1.17 each on average. These counts move charge from anions to cations, so they compare only between sites with like neighbours, and to about 0.03 electron. In our tests an imbalance of under 0.2 electron followed the gradient poorly.", "At Sr, Rh1, Rh2 and Sn, a coarser mesh of k-points may change the gradient by up to a quarter, or by 0.04 × 10²¹ V/m² where it is small."]}, "run_times": {"this_property": ["r²SCAN single point with electric field gradients, 2 runs (10 atoms): 11 s (968 k-points) and 16 s (1,960 k-points) on 16 vCPUs (AMD EPYC).", "r²SCAN single point (10 atoms, 432 k-points): 28 s on 4 vCPUs (AMD EPYC).", "Together these used 9.1 vCPU-minutes."]}}